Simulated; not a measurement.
{"formula": "Li5CuTe3", "space_group": "C2/c", "property": "electric field gradients and quadrupole couplings", "method": {"name": "r²SCAN", "program": "dft", "known_error": "In our tests on 74 crystals, 83 quadrupole couplings of various elements lay typically 10% from the measured ones, and within 25% four times in five, though small ones can be far off."}, "notes": ["The gradients are for atoms at rest. Vzz is the tensor's principal value of largest size. A coupling is the size of eQVzz/h, for the isotope's tabulated quadrupole moment Q (Stone, IAEA, INDC(NDS)-0833, 2021). A site's number counts its element's sites in the structure's order.", "Spin–orbit coupling is left out, which can move the gradients at and beside Te. In our tests it moved some heavy elements' by next to nothing, and Bi's in Bi₂Se₃ by over half.", "The remaining notes are on the crystal's structure and ground state.", "r²SCAN puts Cu's and Ag's filled d levels too high, so such a compound's gap is typically 0.6 to 1.1 eV too narrow, and can close.", "With spin–orbit coupling a gap in r²SCAN is usually too narrow, so it needn't be nearer the real one than the gap without."], "caution": "Some of these results are doubtful; see the notes after them.", "structure": {"cell": {"a": 14.324, "b": 6.413, "c": 9.062, "beta": 108.41}, "sites": [["Li", "4e", 0, 0.2489, 0.25], ["Li", "8f", 0.1643, 0.2494, 0.5835], ["Li", "8f", 0.1646, 0.2503, 0.081], ["Cu", "4e", 0, 0.7438, 0.25], ["Te", "4a", 0, 0, 0], ["Te", "8f", 0.1631, 0.4932, 0.8314]], "relaxed_in": "r²SCAN", "starting_structure": "a calculated one from the Alexandria database"}, "values": {"sites": {"Li1": {"Vzz_1e21_V_per_m2": -0.009, "asymmetry": 0.62, "isotope": "7Li", "quadrupole_coupling_size_MHz": 0.0088, "highest_NQR_line_MHz": 0.0047}, "Li2": {"Vzz_1e21_V_per_m2": 0.03, "asymmetry": 0.44, "isotope": "7Li", "quadrupole_coupling_size_MHz": 0.029, "highest_NQR_line_MHz": 0.015}, "Li3": {"Vzz_1e21_V_per_m2": 0.012, "asymmetry": 0.48, "isotope": "7Li", "quadrupole_coupling_size_MHz": 0.011, "highest_NQR_line_MHz": 0.006}, "Cu": {"Vzz_1e21_V_per_m2": -1.22, "asymmetry": 0.9, "Vzz_axis": "at 34° to its shortest bond (to Te)", "isotope": "63Cu", "quadrupole_coupling_size_MHz": 6.5, "highest_NQR_line_MHz": 3.66}, "Te1": {"Vzz_1e21_V_per_m2": 19.7, "asymmetry": 0.0}, "Te2": {"Vzz_1e21_V_per_m2": 11.7, "asymmetry": 0.08}}}, "ground_state": {"method": "r²SCAN", "program": "dft", "energy_above_hull_meV_per_atom": 40, "magnetic_order": "none"}, "notes_on_the_results": {"notes": ["By Löwdin's projections, Cu's d orbitals hold 9.92 electrons, and dxy + dx²−y² − (dxz + dyz)/2 − dz² is 0.00, with z along the axis of Vzz. These counts move charge from anions to cations, so they compare only between sites with like neighbours, and to about 0.03 electron. A positive imbalance makes Vzz more positive, but uneven p orbitals, which aren't counted, often outweigh it.", "Where the asymmetry is near 1, Vzz's sign and axis say little."]}, "run_times": {"this_property": ["r²SCAN single point with electric field gradients (18 atoms, 108 k-points): 13 s on 16 vCPUs (Intel Xeon).", "r²SCAN single point (18 atoms, 108 k-points): 20 s on 16 vCPUs (Intel Xeon).", "Together these used 8.8 vCPU-minutes."]}}